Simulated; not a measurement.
{"formula": "LiThPdGe2", "space_group": "I-4m2", "property": "plasma frequency and Fermi velocity", "method": {"name": "r²SCAN", "program": "The DFT code and BoltzTraP2 26.3.1", "known_error": "In our tests on 28 metals, its plasma frequencies missed the measured ones by 13% in the median and were mostly too high, most of all in the magnets Fe and FeSn, at 1.7 and 2.6 times the measured."}, "notes": ["BoltzTraP2 interpolated the bands from 210 irreducible k-points. The sums over the Fermi surface are at 300 K, without spin–orbit coupling. The plasma frequency is Drude's, unscreened. All electrons are taken to have one mean free path λ, which isn't calculated. Correlations that make electrons heavier are left out."], "values": {"plasma_frequency_eV": 3.65, "rms_fermi_velocity_1e5_m_per_s": 6.02, "resistivity_times_mean_free_path_1e-16_ohm_m2": 23.0, "lowest_plasma_frequency_eV": 3.39, "highest_plasma_frequency_eV": 3.78, "resistivity_times_mean_free_path_along_best_axis_1e-16_ohm_m2": 22.6, "resistivity_times_mean_free_path_along_worst_axis_1e-16_ohm_m2": 23.8}, "structure": {"cell": {"a": 4.175, "c": 10.686}, "sites": [["Li", "2a", 0, 0, 0], ["Th", "2c", 0, 0.5, 0.25], ["Pd", "2b", 0, 0, 0.5], ["Ge", "4f", 0, 0.5, 0.6336]], "relaxed_in": "r²SCAN", "starting_structure": "a calculated one from the Alexandria database"}, "ground_state": {"method": "r²SCAN", "program": "dft", "energy_above_hull_meV_per_atom": 0, "magnetic_order": "none"}, "notes_on_the_results": {"notes": ["The plasma frequency is 3.78 eV in the ab plane and 3.39 along c, with a root mean square of 3.65. On their own k-mesh, these sums have 0.26 states per eV and atom at the Fermi level.", "The resistivity times λ is 22.6 × 10⁻¹⁶ Ω m² in the ab plane and 23.8 along c, with a harmonic mean of 23.0."]}, "run_times": {"this_property": ["r²SCAN single point with band energies, 3 runs (5 atoms, 512 k-points): from 21 s (bands at 89 k-points) to 37 s (bands at 320 k-points) on 4 vCPUs (Intel Xeon), summing to 87 s.", "BoltzTraP2, band interpolation and Boltzmann transport, 2 runs (5 atoms): 6 s (3 bands, 89 irreducible k-points) and 9 s (4 bands, 210 irreducible k-points) on 4 vCPUs (Intel Xeon).", "Together these used 6.8 vCPU-minutes."]}}